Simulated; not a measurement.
{"formula": "Mg2NbBO6", "space_group": "Pnma", "property": "refractive index and optical absorption", "method": {"name": "r²SCAN by independent particles, moved to HSE06's gap, without excitons, local fields, phonons or spin–orbit coupling", "program": "dft", "known_error": "In our tests on 54 crystals with direct gaps over 1.2 eV, it missed the refractive index measured below the gap by 3% on average, while Abbe numbers were about a quarter too high, and absorption near the edge was often only half the measured."}, "notes": ["The onsets share the error of HSE06's gap. In our tests on 35 oxides of early transition metals to which it gave over 4 eV, HSE06's gap was always wider than the measured one, mostly an edge of absorption, by 1.0 eV on average.", "The remaining notes are on the crystal's structure and ground state.", "In a wide-gap oxide of Ti, V, Nb, Ta, Mo or W, the gap in r²SCAN is typically 0 to 15% below the measured edge of absorption, by our tests."], "structure": {"cell": {"a": 10.1, "b": 8.736, "c": 4.496}, "sites": [["Mg", "8d", 0.1361, 0.0675, 0.0253], ["Nb", "4c", 0.419, 0.25, 0.0256], ["B", "4c", 0.2248, 0.25, 0.5954], ["O", "4c", 0.0821, 0.25, 0.7193], ["O", "4c", 0.2251, 0.25, 0.2757], ["O", "8d", 0.0389, 0.5859, 0.7584], ["O", "8d", 0.2096, 0.6169, 0.2431]], "relaxed_in": "r²SCAN", "starting_structure": "a guess, made by putting other elements into another crystal's structure, and relaxing or resizing it with learned potentials"}, "values": {"refractive_index_at_long_wavelengths": 1.9, "electronic_permittivity": 3.6, "refractive_index_at_589_nm": 1.93, "refractive_index_at_589_nm_by_polarisation": {"along a": 1.89, "along b": 1.98, "along c": 1.92}, "birefringence_at_long_wavelengths": 0.08, "birefringence_at_589_nm": 0.088, "abbe_number": 40, "onset_of_direct_absorption_at_1_per_μm_eV": 5.5, "onset_above_band_gap_eV": 0.16, "onset_of_direct_absorption_at_10_per_μm_eV": 5.68, "direct_absorption_at_589_nm_per_μm": 0, "efficiency_of_an_ideal_solar_cell_0.5_μm_thick_by_direct_absorption_percent": 0.0}, "ground_state": {"method": "r²SCAN", "program": "dft", "energy_above_hull_meV_per_atom": 1, "magnetic_order": "none"}, "notes_on_the_results": {"notes": ["Every transition is moved up by 1.17 eV, which makes the least direct gap 5.47 eV, as in HSE06. The band gap in HSE06 is 5.33 eV, and without phonons nothing is absorbed between the two.", "The transition across r²SCAN's least direct gap, at Γ, is weak: its Kane energy 2|p|²/m is 0.06 eV, as a mean over polarisations (0.00 along a, 0.18 along b and 0.00 along c). The first transition at that point whose mean Kane energy is 1 eV or more lies 0.94 eV higher.", "Some polarisation reaches 1 per μm at 5.47 eV, and at 5.66 eV all of them do, a spread of 0.19 eV. By axis, it is first reached at 5.66 eV along a, 5.47 eV along b and 5.63 eV along c.", "Up to 12 eV, the mean ε₂, smoothed, has peaks of 4.3 at 6.7 eV and 4.9 at 9.7 eV."]}, "run_times": {"this_property": ["HSE06 single point with band energies (40 atoms, 20 k-points, bands at 7 k-points): 49 s on 16 vCPUs (AMD EPYC).", "r²SCAN single point with independent-particle optics, 2 runs (40 atoms, 48 k-points): 57 s (1 k-point for the optics, 81 empty bands) and 12 min (117 empty bands) on 4 vCPUs (AMD EPYC).", "Together these used 66 vCPU-minutes."]}}